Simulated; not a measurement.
{"title": "Solution and diffusion of Cl in amorphous TaC", "host": "amorphous TaC", "guest": "Cl", "method": "Plane-wave PAW DFT in VASP 6.6.1, as means over periodic cells of 100 to 120 atoms that learned potentials quenched. The learned potential PET-MAD-S 1.6 mapped the guest's sites and hops. r²SCAN chose among them, and relaxed the lowest site and the highest saddle. PBEsol and RPBE are single points on those structures, scaled to their own volumes of the host, and may themselves prefer others. The searches, relaxations and vibrations used 400 eV, the k-point (¼, ¼, ¼), Gaussian smearing of 0.15 eV and, for most elements, cheaper PAW files. The final single points used 500 eV, a shifted 2×2×2 mesh and smearing of 0.1 eV, extrapolated to none, with the files C_GW_new, Cl_h, Ta_pv. Atoms were moved without spin. r²SCAN's final run was repeated from starting moments for the glass alone, and for another structure if that or a rough test of its own gained over 0.01 eV. The lower counts, and the other methods have no spin. r²SCAN favours moments, so a few μB in a cell needn't mean that the real glass is magnetic. The potential's own forces on the glass alone were subtracted from it, and we added weak springs against the glass's rearrangements, which it puts too low. Sites and tops were ranked by DFT's single points, less the potential's estimate of their further relaxation, and it also chose the steps of DFT's relaxations. The highest saddle was converged on DFT's forces, has a negative curvature along its mode, and was relaxed to both sides. The energies of the other sites and tops are r²SCAN's single points at structures that the potential relaxed, and so are too high, and can lie over the converged saddle. The chain's neighbours and jumps are all the potential's, and its sample of places is spread evenly over the potential's ranking.", "lab_check": "This sort of case hasn't been checked against measurements. For H in metallic glasses, the same calculation mostly gave barriers that were too high, by 30 to 80%, and too low a D.", "known_errors": "Six cells with H, O or F were repeated in r²SCAN in four ways: on a 3×3×3 mesh, at 600 eV with more exact PAW files, relaxed on the final settings, and in a second program (our DFT code). The activation energy of diffusion moved by at most 0.08 eV or 6%, and the solution energy by at most 0.03 eV or 14% for H, and 0.11 eV or 3% for O and F. The search can err by more. A harder map, from another seed, changed neither energy in three cells with H. In six with O or F it left the solution energy alone, and changed the activation energy by −7 to +3%, or once by −13% through a fall of the glass's own. In three with Cl it moved the solution energy by −0.9 to +0.2 eV (up to 70%), and the activation energy by −8 to +39%. Relaxing four more sites in DFT gave a lower total energy in 2 of 12 cells with O or F, by 8 and 24% of the activation energy, perhaps through falls of the glass's own. No other guest had these tests. They came before a further search, with the guest in each host atom's place, which a cell names if it had it. Between the cells of one glass, the activation energy of diffusion has a standard deviation of about 15%. The solution energy's is 0.06 eV for H in alloys and 0.2 eV in nitrides and carbides (of a typical 0.4 eV), 0.2 to 0.3 eV for N, O and F (about 10%), 0.3 to 0.4 eV for B, C and Cl (35 to 50%), and 0.2, 0.45 and 0.7 eV for He, S and Ar (about 20%). Br's is 0.7 eV, as large as its typical value. A smaller difference between two hosts may be chance.", "the_host": {"cells": "3 periodic cells with no surface, chosen from four or five for a low energy and no strong Bragg peak, though so small a cell can be partly ordered or demixed. Learned potentials quenched them from the melt (NEP89, under 1 GPa, at about 800 K/ps; PET-MAD-S 1.6 at about 400 K/ps). The learned PET-MAD-S 1.6 annealed each briefly and kept whichever of 440 or more local disturbances, swaps of unlike atoms among them, lowered it, and r²SCAN relaxed it to about zero stress, in our DFT code, which also gave its density and modulus. Such a glass can still settle further, and a deposited film can be more porous, less pure or crystalline.", "atoms_in_a_cell": {"C": 56, "Ta": 56}, "density_g_cm3": 13.17, "rough_bulk_modulus_GPa": 240.0}, "definitions": "The guest is one added, neutral atom in a cell of fixed size. No atom is taken out, so a slow reaction with the film could end lower. Its solution energy is that of the lowest site found, over the glass and one atom's share of Cl₂ gas, in the same method. The activation energy of permeation is that of the highest saddle on the lowest chain of hops found that repeats without end, in whichever direction is easiest, from the same zero, and can be negative. That of diffusion is the difference of the two. Both are for a dilute guest that has found the lowest site, with no pores, surfaces or other guests, and none of the three includes vibrations. A chain restores the glass once in each period, so any easier way that leaves it changed, as by trading places with its atoms, is missed. Sites at which the potential shows that the glass has had a fall of its own aren't used. Where DFT still finds that the glass's moves at the site or the saddle lower it without the guest, that energy counts from the lower glass. The guest's own damage can hide such a fall, and none is taken out of the total energies of the chain and the other places. Vibrations are the guest's own, harmonic, with the host held, and at the saddle the two highest count. All three can be real there, since the unstable mode also moves the host. A zero-point term is to be added to its energy. D can be off by several orders of magnitude, and by most when cold. It's the chain's mean squared jump times the quantum harmonic rate from the lowest site over the highest saddle, with no tunnelling, no other sites filled and no other saddles. Its mean over the cells is geometric. A partial volume comes from the rise in pressure and the host's rough bulk modulus, and so does the estimated change at a relaxed volume, which isn't included in any value. Neighbours are at most 15% farther than the nearest atom, or 28% once each distance is divided by the sum of the two covalent radii. atoms_near gives the x, y and z from the guest, in Å, of the atoms within 3.4 Å. Charges are Bader's.", "means_over_the_cells": {"solution_energy_eV": {"r²SCAN": -0.61, "PBEsol": -0.79, "RPBE": -0.11}, "activation_energy_of_permeation_eV": {"PBEsol": 4.24, "RPBE": 4.42}, "activation_energy_of_diffusion_eV": {"r²SCAN": 3.91, "PBEsol": 4.11, "RPBE": 3.74}, "zero-point_terms_eV": {"r²SCAN": {"solution_energy": 0.03, "activation_energy_of_permeation": 0.03, "activation_energy_of_diffusion": 0.0}}, "log10_of_D_in_m²_per_s": {"25 °C": {"r²SCAN": -73.4, "PBEsol": -76.8, "RPBE": -70.5, "spread": 6.3}, "100 °C": {"r²SCAN": -60.1, "PBEsol": -62.8, "RPBE": -57.8, "spread": 5.0}, "400 °C": {"r²SCAN": -36.6, "PBEsol": -38.1, "RPBE": -35.3, "spread": 2.8}}, "log10_of_the_ideal_gas's_pressure_in_bar_that_half_fills_the_lowest_site": {"25 °C": {"r²SCAN": -10.8, "PBEsol": -16.7, "RPBE": 6.3, "spread": 23.0}, "100 °C": {"r²SCAN": -6.8, "PBEsol": -11.5, "RPBE": 6.9, "spread": 18.4}, "400 °C": {"r²SCAN": 0.2, "PBEsol": -2.4, "RPBE": 7.8, "spread": 10.2}}}, "methods_agree_on_the_sign_of": {"solution_energy": true, "activation_energy_of_permeation": true}, "methods'_spread_as_a_%_of_the_activation_energy_of_diffusion": 10, "by_cell": {"cell 1": {"search": "On the potential, 220 starts, 100 shakes of the lower sites and 603 rough paths gave sites at 86 places over 1 Å apart, and 44 saddles. No saddles were found to join 26 of the paths that were refined, which count by their highest points. Of its 204 minima, 6 weren't used, as the glass there had made a move that, on the potential, also lowers it without the guest. In its further search for the lowest site, 1383 starts had the guest in a host atom's place, and that atom in a hole beside it.", "solution_energy_eV": {"PBEsol": -1.64, "RPBE": -0.92}, "no_activation_energy": "DFT converged no saddle at the highest top of the lowest chain. r²SCAN's single point at the potential's structure for that top lies 6.57 eV over the lowest site, in total energy on the searches' settings.", "r²SCAN": {"lowest_site": {"neighbours_Å": "Ta 2.57, Ta 2.62, Ta 2.73, C 2.79, Ta 2.81, C 2.85, C 2.89, C 2.94, Ta 3.15", "charge_e": -0.75, "cell's_moment_μB": {"with_the_guest": 0.0, "glass_alone": 0.0}, "wavenumbers_per_cm": "203, 227, 265", "partial_volume_Å³": 6.3, "estimated_change_at_a_relaxed_volume_eV": -0.1, "host's_largest_move_Å": "C 3.00", "without_the_guest": "the glass relaxes to another state, at -0.71 eV on the searches' settings", "atoms_near": "Ta 1.76 -1.32 -1.34; Ta 1.90 1.24 1.32; Ta -0.42 1.32 -2.34; C 0.07 1.09 2.57; Ta -0.99 2.34 1.21; C 1.24 -2.54 0.37; C -2.58 -1.20 -0.47; C -2.10 1.88 -0.82; C 3.04 0.18 -0.27; C 1.38 0.38 -2.73; C -1.01 2.76 -0.93; Ta -1.64 -2.50 0.98"}, "total_energies_over_the_lowest_site's_on_the_searches'_settings_eV": {"an_even_sample_of_the_places": [["1 C, 8 Ta", 2.87], ["1 C, 4 Ta", 3.14], ["3 C, 4 Ta", 3.47], ["1 C, 5 Ta", 5.07], ["2 C, 6 Ta", 5.33], ["5 Ta", 5.46], ["2 C, 4 Ta", 5.66], ["2 C, 5 Ta", 6.35], ["3 C, 5 Ta", 7.31], ["1 C, 4 Ta", 9.61]]}}}, "cell 2": {"search": "On the potential, 220 starts, 100 shakes of the lower sites and 595 rough paths gave sites at 97 places over 1 Å apart, and 71 saddles. No saddles were found to join 32 of the paths that were refined, which count by their highest points. Of its 214 minima, 2 weren't used, as the glass there had made a move that, on the potential, also lowers it without the guest. In its further search for the lowest site, 1420 starts had the guest in a host atom's place, and that atom in a hole beside it.", "solution_energy_eV": {"PBEsol": 0.13, "RPBE": 0.68}, "activation_energy_of_permeation_eV": {"PBEsol": 4.24, "RPBE": 4.42}, "activation_energy_of_diffusion_eV": {"r²SCAN": 3.91, "PBEsol": 4.11, "RPBE": 3.74}, "r²SCAN": {"lowest_site": {"neighbours_Å": "Ta 2.44, Ta 2.56, Ta 2.64, C 2.69", "charge_e": -0.7, "cell's_moment_μB": {"with_the_guest": 0.0, "glass_alone": 0.0}, "wavenumbers_per_cm": "154, 239, 320", "partial_volume_Å³": 19.4, "estimated_change_at_a_relaxed_volume_eV": -0.31, "host's_largest_move_Å": "Ta 2.53", "without_the_guest": "the glass relaxes to another state, at +1.53 eV on the searches' settings", "atoms_near": "Ta 0.02 2.28 0.89; Ta -1.26 1.42 -1.72; Ta -0.78 -1.43 -2.08; C 1.49 -1.08 -1.96; C 0.69 -0.38 2.83; C -1.94 1.80 1.59; C -2.57 -0.22 -1.94; Ta -1.20 0.54 2.98; C 1.24 -2.52 -1.75; C 1.42 -2.77 1.20; C -2.03 -2.56 -0.74; Ta -0.38 -2.19 2.55"}, "highest_saddle": {"neighbours_Å": "Ta 2.36, Ta 2.39, Ta 2.44, C 2.50, C 2.50, Ta 2.86, Ta 2.97", "charge_e": -0.77, "cell's_moment_μB": {"with_the_guest": 0.0, "glass_alone": 0.0}, "wavenumbers_per_cm": "290, 311, 382", "partial_volume_Å³": 27.9, "estimated_change_at_a_relaxed_volume_eV": -0.57, "host's_largest_move_Å": "C 1.96", "without_the_guest": "the glass relaxes to another state, at +1.67 eV on the searches' settings", "atoms_near": "Ta 0.79 0.89 -2.03; Ta 1.62 -1.43 1.02; Ta -0.62 1.00 2.13; C -2.33 -0.87 0.25; C -1.78 -1.63 -0.67; C -0.02 2.63 0.71; C 2.66 -0.28 -0.62; C 1.06 2.55 -0.18; Ta -0.32 -2.08 -1.94; Ta -2.29 1.84 -0.45; C 0.54 -0.54 2.96; C 1.17 -2.99 -0.70; C -0.85 2.24 -2.34; C 1.16 -0.96 -3.03"}, "total_energies_over_the_lowest_site's_on_the_searches'_settings_eV": {"an_even_sample_of_the_places": [["2 C, 4 Ta", 1.33], ["2 C, 6 Ta", 2.26], ["3 C, 5 Ta", 3.66], ["2 C, 5 Ta", 2.45], ["1 C, 4 Ta", 4.0], ["4 C, 6 Ta", 4.04], ["1 C, 4 Ta", 4.38], ["4 C, 4 Ta", 4.8], ["1 C, 3 Ta", 5.08], ["2 C, 5 Ta", 6.18]], "one_period_of_the_chain": [{"from": "2 C, 5 Ta", "site_eV": 4.29, "jump_Å": 0.4, "through": "2 C, 5 Ta", "converged_saddle_eV": 4.01}, {"from": "2 C, 4 Ta", "site_eV": 3.34, "jump_Å": 0.4, "saddle": "none on the potential"}, {"from": "2 C, 4 Ta", "site_eV": 3.34, "jump_Å": 1.5, "through": "2 C, 4 Ta", "top_eV": 3.59}, {"from": "4 C, 6 Ta", "site_eV": 3.13, "jump_Å": 0.1, "through": "2 C, 7 Ta", "top_eV": 4.16}, {"from": "4 C, 7 Ta", "site_eV": 3.57, "jump_Å": 0.6, "through": "4 C, 7 Ta", "top_eV": 3.73}, {"from": "3 C, 5 Ta", "site_eV": 3.01, "jump_Å": 0.9, "through": "1 C, 6 Ta", "top_eV": 3.12}, {"from": "2 C, 4 Ta", "site_eV": 2.6, "jump_Å": 1.3, "through": "1 C, 4 Ta", "top_eV": 3.47}, {"from": "4 Ta", "site_eV": 2.59, "jump_Å": 3.0, "through": "1 C, 4 Ta", "rough_path's_top_eV": 4.16}, {"from": "5 Ta", "site_eV": 1.9, "jump_Å": 0.4, "through": "5 Ta", "top_eV": 2.52}, {"from": "5 Ta", "site_eV": 1.77, "jump_Å": 0.7, "through": "5 Ta", "top_eV": 2.03}, {"from": "1 C, 6 Ta", "site_eV": 1.65, "jump_Å": 2.4, "through": "1 C, 5 Ta", "rough_path's_top_eV": 3.7}, {"from": "1 C, 5 Ta", "site_eV": 3.63, "jump_Å": 0.1, "through": "2 C, 5 Ta", "top_eV": 4.03}, {"from": "1 C, 5 Ta", "site_eV": 2.05, "jump_Å": 0.8, "saddle": "none on the potential"}, {"from": "2 C, 5 Ta", "site_eV": 2.0, "jump_Å": 2.5, "through": "4 C, 6 Ta", "rough_path's_top_eV": 4.42}, {"from": "5 C, 6 Ta", "site_eV": 4.03, "jump_Å": 0.5, "through": "4 C, 6 Ta", "top_eV": 4.01}, {"from": "4 C, 6 Ta", "site_eV": 3.56, "jump_Å": 2.4, "through": "5 C, 5 Ta", "rough_path's_top_eV": 3.88}, {"from": "6 Ta", "site_eV": 1.28, "jump_Å": 0.0, "through": "6 Ta", "top_eV": 1.78}, {"from": "6 Ta", "site_eV": 1.68, "jump_Å": 3.0, "through": "5 Ta", "top_eV": 4.38}, {"from": "2 C, 6 Ta", "site_eV": 2.47, "jump_Å": 0.8, "saddle": "none on the potential"}, {"from": "1 C, 5 Ta", "site_eV": 2.63, "jump_Å": 0.2, "through": "1 C, 5 Ta", "top_eV": 3.01}, {"from": "1 C, 5 Ta", "site_eV": 2.56, "jump_Å": 0.8, "through": "2 C, 5 Ta", "top_eV": 2.76}, {"from": "2 C, 6 Ta", "site_eV": 2.85, "jump_Å": 1.4, "through": "1 C, 6 Ta", "rough_path's_top_eV": 4.39}, {"from": "1 C, 7 Ta", "site_eV": 2.63, "jump_Å": 0.2, "through": "1 C, 6 Ta", "top_eV": 3.01}, {"from": "1 C, 6 Ta", "site_eV": 3.14, "jump_Å": 0.3, "through": "1 C, 6 Ta", "top_eV": 3.37}, {"from": "1 C, 8 Ta", "site_eV": 3.31, "jump_Å": 0.0, "saddle": "none on the potential"}, {"from": "1 C, 8 Ta", "site_eV": 3.28, "jump_Å": 0.6, "through": "1 C, 8 Ta", "top_eV": 3.68}, {"from": "2 C, 6 Ta", "site_eV": 2.26, "jump_Å": 0.7, "through": "6 Ta", "rough_path's_top_eV": 3.37}, {"from": "6 Ta", "site_eV": 2.87, "jump_Å": 0.2, "through": "6 Ta", "top_eV": 2.96}, {"from": "1 C, 7 Ta", "site_eV": 2.59, "jump_Å": 0.6, "through": "1 C, 6 Ta", "top_eV": 2.69}, {"from": "1 C, 6 Ta", "site_eV": 2.68, "jump_Å": 0.4, "through": "3 C, 5 Ta", "top_eV": 2.94}, {"from": "2 C, 5 Ta", "site_eV": 3.03, "jump_Å": 1.3, "through": "1 C, 3 Ta", "top_eV": 3.08}, {"from": "2 C, 5 Ta", "site_eV": 2.45, "jump_Å": 2.5, "through": "2 C, 4 Ta", "converged_saddle_eV": 3.53}, {"from": "3 C, 5 Ta", "site_eV": 3.1, "jump_Å": 0.3, "through": "2 C, 5 Ta", "top_eV": 4.24}]}}}, "cell 3": {"search": "On the potential, 220 starts, 100 shakes of the lower sites and 607 rough paths gave sites at 87 places over 1 Å apart, and 74 saddles. No saddles were found to join 43 of the paths that were refined, which count by their highest points. In its further search for the lowest site, 1409 starts had the guest in a host atom's place, and that atom in a hole beside it.", "solution_energy_eV": {"r²SCAN": -0.54, "PBEsol": -0.85, "RPBE": -0.09}, "no_activation_energy": "DFT converged no saddle at the highest top of the lowest chain. r²SCAN's single point at the potential's structure for that top lies 5.44 eV over the lowest site, in total energy on the searches' settings.", "r²SCAN": {"lowest_site": {"neighbours_Å": "Ta 2.57, Ta 2.57, Ta 2.60, Ta 2.61, C 2.84, C 2.90", "charge_e": -0.74, "cell's_moment_μB": {"with_the_guest": 0.0, "glass_alone": 0.0}, "wavenumbers_per_cm": "206, 229, 312", "partial_volume_Å³": 13.7, "estimated_change_at_a_relaxed_volume_eV": -0.12, "host's_largest_move_Å": "Ta 2.87", "without_the_guest": "the glass relaxes to another state, at +0.72 eV on the searches' settings, and with only some of those moves to one at -0.21", "atoms_near": "Ta -1.56 -1.21 1.65; Ta 2.11 0.56 -1.36; Ta 1.42 -2.14 0.41; Ta -0.98 -0.08 -2.42; C -1.26 -1.99 -1.59; C -0.40 1.97 -2.09; C 2.27 1.97 0.23; C -0.82 0.22 2.92; C -2.96 0.20 0.84; C 3.11 -0.99 -0.34; C 1.09 -0.17 -3.14; C -0.23 -3.14 1.26"}, "total_energies_over_the_lowest_site's_on_the_searches'_settings_eV": {"an_even_sample_of_the_places": [["4 C, 5 Ta", 2.39], ["5 Ta", 3.04], ["3 C, 5 Ta", 3.56], ["1 C, 4 Ta", 3.54], ["4 C, 5 Ta", 4.42], ["5 Ta", 4.29], ["6 Ta", 4.46], ["4 C, 7 Ta", 5.38], ["6 Ta", 5.44], ["1 C, 5 Ta", 7.28]]}}}}, "doubts": ["Some of these results are doubtful; see the notes after them."], "notes_on_the_results": {"doubts": ["In cell 1, some or all of the glass's moves at the lowest site lead, without the guest, to a state 0.27 eV lower in r²SCAN. That energy counts from the lower glass, and the values that rest on it are unsure by as much.", "In cell 1, the guest at another site set off a fall of the glass's own, of 1.43 eV in r²SCAN on the searches' settings, so this cell isn't fully settled. Counted from that lower glass, the site was less deep.", "In cell 1, at the lowest site one of the host's C atoms has moved 3.0 Å, to another place. The search can miss lower sites of that sort, and the way to this one wasn't calculated.", "In cell 2, at the lowest site one of the host's Ta atoms has moved 2.5 Å, to another place. The search can miss lower sites of that sort, and the way to this one wasn't calculated.", "In cell 2, the motion across the highest saddle is chiefly that of the host's atoms, so the guest's own vibrations give a poor prefactor.", "In cell 3, some or all of the glass's moves at the lowest site lead, without the guest, to a state 0.22 eV lower in r²SCAN. That energy counts from the lower glass, and the values that rest on it are unsure by as much.", "In cell 3, at the lowest site one of the host's Ta atoms has moved 2.9 Å, to another place. The search can miss lower sites of that sort, and the way to this one wasn't calculated.", "The mean activation energies are over only 1 of the 3 cells."]}, "run_times": ["r²SCAN relaxation of the glass alone, in VASP, 3 runs (112 atoms): 308 to 386 s each on 16 vCPUs (AMD EPYC, Intel Xeon).", "a map of the guest's sites and hops on the learned potential PET-MAD-S 1.6, 3 runs (113 atoms): 7,498 to 9,843 s each on 32 vCPUs (AMD EPYC, Intel Xeon).", "r²SCAN single points, relaxations and vibrations at the guest's sites, in VASP, 7 runs (113 atoms): 487 to 2,293 s each on 32 vCPUs (AMD EPYC, Intel Xeon).", "final r²SCAN single point without spin, in VASP, 12 runs (112 to 113 atoms): 453 to 1,313 s each on 32 vCPUs (AMD EPYC, Intel Xeon).", "final r²SCAN single point with spin, in VASP, 3 runs (112 atoms): 1,520 to 1,691 s each on 32 vCPUs (AMD EPYC, Intel Xeon).", "r²SCAN single points with and without spin, in VASP, 9 runs (112 to 113 atoms): 335 to 611 s each on 16 vCPUs (AMD EPYC).", "final PBEsol single point without spin, in VASP, 12 runs (112 to 113 atoms): 282 to 431 s each on 32 vCPUs (AMD EPYC, Intel Xeon).", "final RPBE single point without spin, in VASP, 12 runs (112 to 113 atoms): 270 to 749 s each on 32 vCPUs (AMD EPYC, Intel Xeon).", "r²SCAN relaxation of the glass with its guest taken out, in VASP, 31 runs (112 atoms): 351 to 1,543 s each on 16 vCPUs (AMD EPYC, Intel Xeon).", "r²SCAN single points, saddles and vibrations along the guest's chains of hops, in VASP, 3 runs (113 atoms): 13,132 to 28,025 s each on 32 vCPUs (AMD EPYC, Intel Xeon).", "the guest in the host's atoms' places, on the learned potential PET-MAD-S 1.6, 3 runs (113 atoms): 1,714 to 3,888 s each on 32 vCPUs (AMD EPYC, Intel Xeon).", "r²SCAN single points of the guest's gas or crystal, in VASP (2 atoms): 239 s on 16 vCPUs (AMD EPYC).", "PBEsol single points of the guest's gas or crystal, in VASP (2 atoms): 205 s on 16 vCPUs (AMD EPYC).", "RPBE single points of the guest's gas or crystal, in VASP (2 atoms): 205 s on 16 vCPUs (AMD EPYC)."]}